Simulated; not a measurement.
{"formula": "Rh2S3", "space_group": "Pbcn", "property": "a structure, formation energy and energy above competing phases from up to four learned potentials", "method": {"name": "a look by learned potentials, starting from the crystal as relaxed in r²SCAN", "program": "UPET 0.3.1; MACE 0.3.16; ASE 3.30", "run_in": "the learned potential PET-MAD", "as_run": ["Learned potentials relaxed the crystal again, with its symmetry kept, so the structure and all values here come from their relaxations and not from DFT's. They give no moments and no gap. This is PET-MAD's structure."], "in_general": "Up to four learned potentials, and not DFT, relax the crystal, its elements and its likeliest competing phases: PET-MAD 1.6 and PET-OMATPES, which learned r²SCAN, and PET-OMat and MACE-MPA-0, which learned PBE. The first that suits it gives the values. None has dispersion or tells magnetic orders apart. For nine in ten dense, nonmagnetic crystals, volume was within 1% of r²SCAN's, and energy above competing phases within 25 meV per atom. ASE relaxes each structure, and our own scripts compare their energies. A gas is taken as a solid, with a fixed correction to r²SCAN's gas in the potentials that learned that functional."}, "notes": ["potential | learned from | space group | volume (Å³ per atom) | formation energy (eV per atom) | height above the lowest mixture (meV per atom) | height above the formula's lowest other listed structure (meV per atom)", "Fixed settings of the potentials' relaxations of a crystal and its competing phases, unless a run says otherwise: BFGS moves the atoms and the cell together, in steps of up to 0.15 Å, until the forces are under 0.003 eV/Å or ten energies in a row lie within 0.04 meV per atom. It stops after 300 steps, or fewer in a cell of over 20 atoms, and has then settled only if its energy moved by under 2 meV per atom in the last fifth of those steps."], "values": {"volume_in_a_learned_potential_at_its_own_relaxed_structure_in_Å³_per_atom": 15.71, "formation_energy_in_a_learned_potential_at_its_own_relaxed_structures_in_eV_per_atom": -0.616, "energy_above_competing_phases_in_a_learned_potential_at_its_own_relaxed_structures_in_meV_per_atom": 15}, "structure": {"cell": {"a": 8.513, "b": 6.005, "c": 6.163}, "sites": [["Rh", "8d", 0.1064, 0.2487, 0.0327], ["S", "4c", 0, 0.548, 0.25], ["S", "8d", 0.1515, 0.1092, 0.3935]], "relaxed_in": "r²SCAN", "starting_structure": "a measured one from the Crystallography Open Database"}, "notes_on_the_results": {"notes": ["Learned potentials relaxed the crystal again, with its symmetry kept, so the structure and all values here come from their relaxations and not from DFT's. They give no moments and no gap. This is PET-MAD's structure.", "Relaxed Rh₂S₃: space group Pbcn, 20 atoms in the primitive cell, 15.71 Å³ per atom, 6.38 g/cm³", "{\"group\": \"Pbcn\", \"cell\": {\"a\": 8.517, \"b\": 6.019, \"c\": 6.129}, \"sites\": [[\"Rh\", \"8d\", 0.1076, 0.2488, 0.0314], [\"S\", \"4c\", 0, 0.5459, 0.25], [\"S\", \"8d\", 0.1513, 0.11, 0.3945]]}", "Neighbours: Rh has 6 S at 2.31 to 2.41 Å [RhS₆ octahedron, angles 79 to 109°]. S1 has 4 Rh (2 at 2.31 and 2 at 2.41 Å). S2 has 4 Rh at 2.35 to 2.41 Å. The shortest Rh–Rh distance is 3.25 Å.", "PET-MAD | r²SCAN | Pbcn | 15.71 | −0.616 | −10 | 15", "PET-OMATPES | r²SCAN | Pbcn | 15.74 | −0.615 | −26 | 2", "PET-OMat | PBE | Pbcn | 15.93 | −0.465 | 4 | 21", "MACE-MPA-0 | PBE | Pbcn | 16.29 | −0.429 | −19 | −1", "Each potential's energies are on its own scale. It relaxed the elements too, and the listed phases that were likeliest to compete: 3 compounds of other formulas and one other structure of this formula. In PET-MAD the energy above these competing phases is 15 meV per atom, which is the height above the lowest other listed structure.", "In each potential, the lowest mixture is 70% Rh₃S₄ (from the Materials Project, space group C2/m) and 30% RhS₂ (structure by analogy, space group Pnma), by atoms. In each potential, the formula's lowest other listed structure is Rh₂S₃ (from the Materials Project, space group R-3c).", "Relaxing the crystal took 11 steps in PET-MAD, 11 steps in PET-OMATPES (from PET-MAD's result), 11 steps in PET-OMat and 13 steps in MACE-MPA-0."]}, "run_times": {"this_calculation": ["The learned potentials MACE-MPA-0, PET-MAD, PET-OMat and PET-OMATPES, relaxation in each, 9 runs: from 18 s (20 atoms) to 1.9 min (32 atoms) on 4 vCPUs, summing to 5.7 min."]}}